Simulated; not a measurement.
{"material": "Nb₄N₅ on 3C-SiC(110)", "family": "contacts to silicon carbide", "design": {"semiconductor": "3C-SiC", "face": "(110)", "contact": "Nb4N5"}, "name": "Nb₄N₅ on 3C-SiC(110)", "semiconductor": "3C-SiC", "semiconductor_face": "(110)", "contact": "Nb4N5", "contact_structure": "relaxed from COD 1539323", "contact_space_group": "I4/m", "spin": "none, so any magnetic order is left out", "terminating_element": null, "segregated_element": null, "method": "Periodic cells of alternating semiconductor and contact, each with two interfaces and its own orientation of the contact, which takes the strain. The learned potential PET-MAD chose each cell's endings and arrangement. Our DFT code then relaxed all but the semiconductor's middle in r²SCAN (PAW, 480 eV). A barrier joins r²SCAN's Fermi level to the bulk's HSE06 band edges through the electrostatic potential in that middle, with spin–orbit coupling in the valence edge. It and the interface energy are means of the cell's two interfaces. The interface energy is against the bulk semiconductor and the strained contact, whose strain energy is the learned potential's, at the chemical potentials given, which are in the middle of any range that is left free, and against the pure element for any added atoms. That with no reservoir has each cell at the potentials that favour it least, of those that the two crystals allow. A relaxation has settled once its forces are under 0.12 eV/Å and the next step promises under 0.03 eV, or once they are under 0.35 eV/Å and two steps have gained under 0.03 eV.", "check_against_measurements": {"summary": "This method failed its comparison with measurements on such contacts. Against 8 published barriers of cleanly laid or reacted contacts on bare 6H-SiC, it was 0.39 eV off (root mean square), and 0.18 eV too high on average. Seven more, on oxygen-covered 3C-SiC, were 0.71 eV too low. Over all 15, the difference between two contacts was 0.51 eV off, which is worse than the 0.41 eV of predicting none, and had the right sign in only 12 of 23 pairs that differ by 0.2 eV or more. Most compounds, and interface energies, are unchecked. The calculated gaps are 0.11 to 0.14 eV under the measured ones in Hara's thesis (Kyoto University). So these values are this method's, and aren't known to be a real contact's.", "properties": {}}, "notes": ["every interface is clean and at 0 K; the search lets the outer 3 to 4 Å of each crystal mix, which for a reactive metal can take up most or all of the contact, as that may be only 11 Å thick", "the search is short and can miss the lowest arrangement, and the barriers have no image lowering or band bending", "the k-mesh is shifted to leave out the zone's centre, so states at a band's very edge aren't sampled; a negative barrier means that the Fermi level lies in the band, and its size is rough", "VASP supplied the band edges' small steps from the k-mesh to the true extrema, and the spin–orbit shift"], "caution": "Some of these results are doubtful; see the notes after them.", "electron_barrier_eV": 0.43, "hole_barrier_eV": 1.8, "hse06_band_gap_eV": 2.22, "interface_energy_J_per_m2": 2.4, "interface_energy_with_no_reservoir_J_per_m2": 2.95, "values_are": "means over the cells", "cells_without_a_result": 0, "barrier_standard_error_eV": 0.19, "barrier_standard_error_is": "from the 0.27 eV by which such a contact's cells usually scatter", "chemical_potentials_against_the_elements_eV": {"Si": -0.36, "C": -0.36, "Nb": -1.39, "N": -1.11}, "cells": [{"contact_face": "(101)", "contact_strains_percent": [0.3, -4.2], "area_angstrom2": 53.6, "formula": "C53N33Nb24Si57", "electron_barrier_eV": 0.46, "hole_barrier_eV": 1.76, "interface_energy_J_per_m2": 2.25, "rough_electron_barriers_at_the_semiconductors_upper_and_lower_faces_from_the_field_in_its_middle_eV": [0.33, 0.59], "k_mesh": [6, 4, 1], "largest_force_eV_per_angstrom": 0.206, "relaxation_settled": true, "thickest_mixed_layer_angstrom": 1.9, "contact_atoms": 57, "contact_atoms_over_3.6_angstrom_from_the_semiconductors": 29, "structure_from_the_learned_potential": {"lattice_angstrom": [[-3.079, 4.354, 0.0], [-9.236, -4.354, 0.0], [-5.44, -0.24, 33.414]], "species": ["N", "N", "Nb", "Nb", "N", "N", "Nb", "Nb", "N", "N", "Nb", "Nb", "N", "Nb", "Nb", "N", "N", "N", "Si", "C", "Si", "Si", "C", "N", "Si", "Si", "C", "C", "C", "C", "Si", "Si", "Si", "C", "Si", "Si", "Si", "C", "C", "Si", "C", "Si", "C", "Si", "C", "Si", "C", "Si", "C", "Si", "C", "Si", "C", "Si", "C", "Si", "C", "Si", "C", "Si", "C", "Si", "C", "Si", "C", "Si", "C", "Si", "C", "Si", "C", "Si", "C", "Si", "C", "Si", "C", "Si", "C", "Si", "C", "Si", "C", "Si", "C", "Si", "C", "Si", "C", "Si", "C", "Si", "C", "Si", "C", "Si", "C", "Si", "C", "Si", "C", "Si", "C", "Si", "C", "Si", "C", "Si", "Si", "Si", "C", "C", "C", "Si", "C", "C", "Si", "Si", "Si", "C", "C", "N", "Si", "Si", "C", "Si", "C", "Si", "C", "N", "N", "N", "Si", "N", "Nb", "Nb", "N", "Nb", "Nb", "N", "N", "Nb", "Nb", "N", "N", "Nb", "Nb", "N", "N", "N", "N", "Nb", "Nb", "N", "N", "Nb", "Nb", "N", "N", "Nb", "Nb", "N", "N", "Nb", "Nb", "N", "N"], "cartesian_positions_angstrom": [[-3.728, 3.613, -14.391], [-8.352, 1.439, -14.263], [-8.675, -3.379, -13.96], [-4.241, -1.092, -13.743], [-3.213, 0.752, -13.616], [-7.738, -1.516, -13.502], [-2.195, 2.581, -13.254], [-6.805, 0.396, -13.134], [-10.285, -0.148, -12.885], [-5.872, 2.186, -12.755], [-1.705, -0.417, -12.581], [-6.29, -2.765, -12.389], [-9.957, -2.987, -12.337], [-4.32, 1.239, -11.918], [-8.895, -1.373, -11.918], [-5.438, -0.773, -11.836], [-3.247, 3.111, -11.392], [-7.71, 0.21, -10.96], [-6.024, -0.156, -10.232], [-7.646, -3.175, -10.181], [-12.252, -0.063, -10.06], [-2.905, 0.029, -9.979], [-4.589, 0.974, -9.865], [-1.398, 0.94, -9.719], [-8.964, 0.489, -9.697], [-7.715, -2.144, -8.559], [-6.219, -1.024, -8.542], [-9.214, -1.029, -8.524], [-3.096, -1.187, -8.524], [-3.023, 3.212, -8.499], [-10.718, -2.198, -8.47], [-4.597, 2.132, -8.469], [-4.741, -2.202, -8.419], [-7.701, -3.247, -6.982], [-12.296, -0.022, -6.952], [-6.167, 0.034, -6.951], [-3.078, -0.028, -6.945], [-1.52, 1.072, -6.921], [-4.606, 1.076, -6.912], [-9.244, 0.008, -6.912], [-7.714, 1.106, -6.87], [-10.775, -2.191, -5.384], [-3.07, -1.093, -5.391], [-7.699, -2.176, -5.406], [-3.069, 3.261, -5.395], [-7.698, 2.194, -5.364], [-9.245, -1.094, -5.392], [-4.609, 2.171, -5.384], [-6.165, -1.078, -5.411], [-9.236, 0.0, -3.848], [-1.539, 1.088, -3.848], [-6.157, 0.0, -3.848], [-7.696, -3.265, -3.848], [-3.079, 0.0, -3.848], [-7.696, 1.088, -3.848], [-3.079, 4.354, -3.848], [-4.618, 1.088, -3.848], [-7.696, 2.177, -2.309], [-9.236, -1.088, -2.309], [-4.618, 2.177, -2.309], [-6.157, -1.088, -2.309], [-10.775, -2.177, -2.309], [-3.079, -1.088, -2.309], [-7.696, -2.177, -2.309], [-3.079, 3.265, -2.309], [-3.079, 0.0, -0.77], [-7.696, 1.088, -0.77], [-12.314, 0.0, -0.77], [-4.618, 1.088, -0.77], [-9.236, 0.0, -0.77], [-1.539, 1.088, -0.77], [-6.157, 0.0, -0.77], [-7.696, -3.265, -0.77], [-10.775, -2.177, 0.77], [-3.079, -1.088, 0.77], [-7.696, -2.177, 0.77], [-3.079, 3.265, 0.77], [-7.696, 2.177, 0.77], [-9.236, -1.088, 0.77], [-4.618, 2.177, 0.77], [-6.157, -1.088, 0.77], [-9.236, 0.0, 2.309], [-1.539, 1.088, 2.309], [-6.157, 0.0, 2.309], [-7.696, -3.265, 2.309], [-3.079, 0.0, 2.309], [-7.696, 1.088, 2.309], [-3.079, 4.354, 2.309], [-4.618, 1.088, 2.309], [-7.696, 2.177, 3.848], [-9.236, -1.088, 3.848], [-4.618, 2.177, 3.848], [-6.157, -1.088, 3.848], [-10.775, -2.177, 3.848], [-3.079, -1.088, 3.848], [-7.696, -2.177, 3.848], [-3.079, 3.265, 3.848], [-3.078, 0.004, 5.37], [-7.695, 1.078, 5.383], [-12.318, 0.002, 5.389], [-4.619, 1.088, 5.394], [-9.234, -0.007, 5.394], [-1.541, 1.093, 5.385], [-6.155, -0.006, 5.394], [-7.694, -3.267, 5.404], [-4.608, -2.188, 6.909], [-3.081, -1.08, 6.896], [-10.784, -2.171, 6.92], [-4.624, 2.18, 6.927], [-7.691, -2.185, 6.95], [-3.084, 3.276, 6.937], [-9.235, -1.1, 6.948], [-6.151, -1.103, 6.952], [-3.085, 0.015, 8.429], [-7.69, 1.059, 8.446], [-1.548, 1.104, 8.458], [-9.228, -0.014, 8.485], [-9.245, -4.34, 8.491], [-6.15, -0.023, 8.494], [-4.625, 1.084, 8.504], [-7.68, -3.279, 8.515], [-3.09, -1.135, 9.725], [-7.568, 2.203, 9.914], [-4.692, 2.309, 9.955], [-3.119, 3.3, 10.012], [-1.626, 2.183, 10.008], [-9.225, -1.126, 10.037], [-7.712, -2.24, 10.069], [-6.121, -1.096, 10.127], [-8.89, -0.484, 11.286], [-1.757, 1.063, 11.307], [-4.915, 1.586, 11.51], [-5.74, 0.051, 11.623], [-7.876, -3.063, 11.666], [-0.328, -0.084, 11.963], [-8.65, 1.45, 12.08], [-4.484, -0.883, 12.493], [-3.245, 0.993, 12.81], [-8.106, -1.314, 12.945], [-6.887, 0.453, 12.939], [-2.378, 2.834, 13.243], [-5.927, 2.422, 13.56], [-10.628, 0.21, 13.77], [-1.751, -0.186, 13.738], [-6.514, -2.336, 13.987], [-10.246, -2.653, 14.382], [-5.444, -0.62, 14.435], [-4.411, 1.298, 14.588], [-9.073, -0.898, 14.782], [-3.982, -1.76, 15.334], [-8.606, -3.79, 15.499], [-2.862, 0.11, 15.68], [-7.451, -2.026, 15.912], [-6.523, -0.157, 16.198], [-1.852, 1.915, 16.268], [-5.474, 1.702, 16.4], [-10.142, -0.512, 16.587], [-9.115, 1.222, 16.936], [-4.472, 3.4, 16.9], [-4.986, -1.391, 17.228], [-9.618, -3.623, 17.386], [-4.007, 0.496, 17.499], [-8.7, -1.711, 17.678], [-7.668, 0.112, 17.964], [-3.028, 2.294, 18.032], [-6.507, 1.858, 18.322], [-11.154, -0.242, 18.486]]}, "structure_relaxed_in_r2scan": {"lattice_angstrom": [[-3.079, 4.354, 0.0], [-9.236, -4.354, 0.0], [-5.484, -0.256, 33.515]], "species": ["N", "N", "Nb", "Nb", "N", "N", "Nb", "Nb", "N", "N", "Nb", "Nb", "N", "Nb", "Nb", "N", "N", "N", "Si", "C", "Si", "Si", "C", "N", "Si", "Si", "C", "C", "C", "C", "Si", "Si", "Si", "C", "Si", "Si", "Si", "C", "C", "Si", "C", "Si", "C", "Si", "C", "Si", "C", "Si", "C", "Si", "C", "Si", "C", "Si", "C", "Si", "C", "Si", "C", "Si", "C", "Si", "C", "Si", "C", "Si", "C", "Si", "C", "Si", "C", "Si", "C", "Si", "C", "Si", "C", "Si", "C", "Si", "C", "Si", "C", "Si", "C", "Si", "C", "Si", "C", "Si", "C", "Si", "C", "Si", "C", "Si", "C", "Si", "C", "Si", "C", "Si", "C", "Si", "C", "Si", "C", "Si", "Si", "Si", "C", "C", "C", "Si", "C", "C", "Si", "Si", "Si", "C", "C", "N", "Si", "Si", "C", "Si", "C", "Si", "C", "N", "N", "N", "Si", "N", "Nb", "Nb", "N", "Nb", "Nb", "N", "N", "Nb", "Nb", "N", "N", "Nb", "Nb", "N", "N", "N", "N", "Nb", "Nb", "N", "N", "Nb", "Nb", "N", "N", "Nb", "Nb", "N", "N", "Nb", "Nb", "N", "N"], "cartesian_positions_angstrom": [[-3.737, 3.593, -14.401], [-8.35, 1.486, -14.279], [-8.669, -3.348, -13.941], [-4.269, -1.031, -13.755], [-3.155, 0.753, -13.623], [-7.747, -1.471, -13.54], [-2.161, 2.63, -13.289], [-6.728, 0.396, -13.169], [-10.25, -0.151, -12.869], [-5.884, 2.192, -12.804], [-1.66, -0.469, -12.63], [-6.384, -2.744, -12.436], [-9.97, -3.003, -12.316], [-4.336, 1.193, -11.94], [-8.825, -1.498, -11.831], [-5.437, -0.792, -11.824], [-3.235, 3.137, -11.402], [-7.699, 0.164, -10.918], [-6.019, -0.183, -10.215], [-7.65, -3.175, -10.168], [-12.25, -0.068, -10.052], [-2.9, 0.031, -9.99], [-4.601, 0.966, -9.874], [-1.386, 0.95, -9.712], [-8.957, 0.496, -9.684], [-7.715, -2.14, -8.543], [-6.219, -1.023, -8.525], [-9.221, -1.028, -8.52], [-3.087, -1.176, -8.523], [-3.021, 3.207, -8.493], [-10.718, -2.202, -8.464], [-4.596, 2.132, -8.483], [-4.728, -2.178, -8.398], [-7.706, -3.253, -6.973], [-12.301, -0.028, -6.951], [-6.167, 0.04, -6.949], [-3.078, -0.024, -6.951], [-1.52, 1.071, -6.915], [-4.604, 1.08, -6.917], [-9.245, 0.01, -6.908], [-7.714, 1.102, -6.864], [-10.777, -2.196, -5.386], [-3.072, -1.092, -5.39], [-7.7, -2.176, -5.409], [-3.069, 3.256, -5.389], [-7.697, 2.191, -5.367], [-9.246, -1.095, -5.389], [-4.611, 2.171, -5.389], [-6.164, -1.079, -5.406], [-9.236, 0.0, -3.848], [-1.539, 1.088, -3.848], [-6.157, 0.0, -3.848], [-7.696, -3.265, -3.848], [-3.079, 0.0, -3.848], [-7.696, 1.088, -3.848], [-3.079, 4.354, -3.848], [-4.618, 1.088, -3.848], [-7.696, 2.177, -2.309], [-9.236, -1.088, -2.309], [-4.618, 2.177, -2.309], [-6.157, -1.088, -2.309], [-10.775, -2.177, -2.309], [-3.079, -1.088, -2.309], [-7.696, -2.177, -2.309], [-3.079, 3.265, -2.309], [-3.079, 0.0, -0.77], [-7.696, 1.088, -0.77], [-12.314, 0.0, -0.77], [-4.618, 1.088, -0.77], [-9.236, 0.0, -0.77], [-1.539, 1.088, -0.77], [-6.157, 0.0, -0.77], [-7.696, -3.265, -0.77], [-10.775, -2.177, 0.77], [-3.079, -1.088, 0.77], [-7.696, -2.177, 0.77], [-3.079, 3.265, 0.77], [-7.696, 2.177, 0.77], [-9.236, -1.088, 0.77], [-4.618, 2.177, 0.77], [-6.157, -1.088, 0.77], [-9.236, 0.0, 2.309], [-1.539, 1.088, 2.309], [-6.157, 0.0, 2.309], [-7.696, -3.265, 2.309], [-3.079, 0.0, 2.309], [-7.696, 1.088, 2.309], [-3.079, 4.354, 2.309], [-4.618, 1.088, 2.309], [-7.696, 2.177, 3.848], [-9.236, -1.088, 3.848], [-4.618, 2.177, 3.848], [-6.157, -1.088, 3.848], [-10.775, -2.177, 3.848], [-3.079, -1.088, 3.848], [-7.696, -2.177, 3.848], [-3.079, 3.265, 3.848], [-3.076, 0.003, 5.376], [-7.696, 1.08, 5.381], [-12.318, 0.002, 5.39], [-4.618, 1.085, 5.393], [-9.236, -0.005, 5.392], [-1.54, 1.093, 5.383], [-6.156, -0.005, 5.398], [-7.695, -3.268, 5.395], [-4.61, -2.184, 6.914], [-3.082, -1.078, 6.903], [-10.782, -2.17, 6.919], [-4.623, 2.183, 6.93], [-7.69, -2.183, 6.94], [-3.083, 3.274, 6.932], [-9.231, -1.103, 6.931], [-6.151, -1.1, 6.953], [-3.085, 0.015, 8.437], [-7.693, 1.067, 8.443], [-1.546, 1.098, 8.45], [-9.226, -0.011, 8.464], [-9.239, -4.334, 8.484], [-6.151, -0.009, 8.494], [-4.622, 1.085, 8.5], [-7.673, -3.274, 8.491], [-3.081, -1.138, 9.739], [-7.579, 2.2, 9.932], [-4.685, 2.3, 9.958], [-3.111, 3.296, 10.004], [-1.617, 2.18, 9.991], [-9.215, -1.131, 10.006], [-7.698, -2.219, 10.033], [-6.109, -1.082, 10.11], [-8.883, -0.48, 11.264], [-1.763, 1.068, 11.313], [-4.901, 1.531, 11.5], [-5.709, -0.016, 11.653], [-7.863, -3.067, 11.601], [-0.268, 0.013, 11.949], [-8.661, 1.339, 12.123], [-4.484, -0.918, 12.564], [-3.248, 1.102, 12.811], [-8.152, -1.365, 12.967], [-6.844, 0.425, 12.965], [-2.407, 2.873, 13.262], [-5.923, 2.384, 13.607], [-10.647, 0.163, 13.941], [-1.854, -0.165, 13.774], [-6.501, -2.428, 14.035], [-10.261, -2.655, 14.445], [-5.505, -0.699, 14.492], [-4.39, 1.23, 14.627], [-9.04, -0.937, 14.878], [-4.02, -1.714, 15.415], [-8.664, -3.798, 15.601], [-2.81, 0.092, 15.781], [-7.472, -2.016, 15.95], [-6.505, -0.154, 16.257], [-1.883, 1.964, 16.367], [-5.463, 1.709, 16.392], [-10.124, -0.504, 16.658], [-9.133, 1.228, 17.018], [-4.471, 3.39, 16.982], [-5.035, -1.412, 17.411], [-9.655, -3.576, 17.457], [-4.031, 0.475, 17.577], [-8.716, -1.711, 17.773], [-7.673, 0.123, 18.025], [-3.111, 2.247, 18.134], [-6.49, 1.842, 18.395], [-11.208, -0.271, 18.514]]}}, {"contact_face": "(101)", "contact_strains_percent": [0.3, -4.2], "area_angstrom2": 53.6, "formula": "C57N31Nb24Si61", "electron_barrier_eV": 0.39, "hole_barrier_eV": 1.83, "interface_energy_J_per_m2": 2.55, "rough_electron_barriers_at_the_semiconductors_upper_and_lower_faces_from_the_field_in_its_middle_eV": [0.22, 0.57], "k_mesh": [6, 4, 1], "largest_force_eV_per_angstrom": 0.113, "relaxation_settled": true, "thickest_mixed_layer_angstrom": 1.1, "contact_atoms": 55, "contact_atoms_over_3.6_angstrom_from_the_semiconductors": 29, "structure_from_the_learned_potential": {"lattice_angstrom": [[3.079, 4.354, 0.0], [-9.236, 4.354, 0.0], [-2.505, 2.008, 34.916]], "species": ["N", "N", "Nb", "Nb", "N", "N", "Nb", "Nb", "N", "N", "Nb", "Nb", "N", "Nb", "Nb", "N", "N", "N", "C", "Si", "Si", "C", "C", "Si", "Si", "Si", "C", "Si", "Si", "C", "C", "Si", "C", "C", "Si", "C", "Si", "Si", "C", "Si", "C", "C", "Si", "C", "C", "Si", "Si", "C", "Si", "Si", "C", "Si", "C", "Si", "C", "Si", "C", "Si", "C", "Si", "C", "Si", "C", "Si", "C", "Si", "C", "Si", "C", "Si", "C", "Si", "C", "Si", "C", "Si", "C", "Si", "C", "Si", "C", "Si", "C", "Si", "C", "Si", "C", "Si", "C", "Si", "C", "Si", "C", "Si", "C", "Si", "C", "Si", "C", "Si", "C", "Si", "C", "Si", "C", "Si", "C", "Si", "C", "Si", "C", "Si", "C", "C", "Si", "Si", "C", "Si", "C", "Si", "C", "Si", "C", "C", "Si", "Si", "C", "Si", "C", "Si", "C", "N", "Si", "C", "Si", "Si", "Si", "N", "N", "N", "Nb", "Nb", "N", "Nb", "Nb", "N", "N", "Nb", "Nb", "N", "N", "Nb", "Nb", "N", "N", "N", "N", "Nb", "Nb", "N", "N", "Nb", "Nb", "N", "N", "Nb", "Nb", "N", "N", "Nb", "Nb", "N", "N"], "cartesian_positions_angstrom": [[-3.9, 5.453, -15.961], [0.838, 3.339, -15.861], [-4.089, 3.319, -15.555], [0.669, 1.173, -15.376], [-0.954, 5.568, -15.237], [-5.519, 7.764, -15.13], [-1.006, 3.492, -14.782], [-5.731, 5.642, -14.735], [-5.794, 3.528, -14.494], [-1.106, 1.397, -14.322], [-2.882, 5.699, -14.224], [1.821, 3.676, -14.08], [-2.877, 3.692, -13.839], [-2.926, 1.632, -13.522], [-7.449, 3.782, -13.418], [-7.536, 5.906, -13.344], [-4.562, 5.938, -13.055], [0.054, 3.976, -12.857], [-6.174, 7.678, -11.647], [1.552, 2.207, -11.631], [-1.736, 6.443, -11.635], [-0.064, 3.247, -11.594], [-6.23, 3.252, -11.496], [-4.661, 6.508, -11.428], [-1.834, 2.463, -11.292], [-0.02, 0.047, -10.113], [-7.695, 5.462, -10.088], [-6.175, 4.326, -10.027], [0.0, 4.376, -10.026], [-1.521, 5.482, -10.019], [-4.595, 5.337, -10.004], [-2.982, 4.272, -9.983], [-1.566, 1.123, -9.979], [-6.15, 7.632, -8.535], [1.545, 2.189, -8.518], [-0.002, 3.271, -8.49], [-4.614, 6.51, -8.475], [-4.625, 2.194, -8.459], [-6.171, 3.262, -8.462], [-1.537, 2.173, -8.427], [-3.072, 3.258, -8.408], [-7.697, 5.45, -6.962], [-9.228, 4.346, -6.958], [-1.538, 5.446, -6.928], [-4.625, 5.442, -6.925], [0.002, 4.353, -6.933], [-6.164, 4.354, -6.93], [-1.531, 1.075, -6.913], [-3.08, 4.365, -6.905], [-4.62, 6.533, -5.387], [-6.159, 3.268, -5.388], [-1.538, 6.534, -5.385], [-3.077, 3.264, -5.378], [-7.696, 6.53, -5.402], [-6.155, 7.621, -5.401], [-1.537, 2.174, -5.382], [-0.001, 3.264, -5.393], [-6.157, 4.354, -3.848], [-4.618, 5.442, -3.848], [-3.079, 4.354, -3.848], [-1.539, 5.442, -3.848], [-9.236, 4.354, -3.848], [-7.696, 5.442, -3.848], [0.0, 4.354, -3.848], [-1.539, 1.088, -3.848], [-4.618, 6.531, -2.309], [-6.157, 3.265, -2.309], [-4.618, 2.177, -2.309], [-3.079, 3.265, -2.309], [-7.696, 6.531, -2.309], [-6.157, 7.619, -2.309], [-1.539, 2.177, -2.309], [0.0, 3.265, -2.309], [-6.157, 4.354, -0.77], [-4.618, 5.442, -0.77], [-3.079, 4.354, -0.77], [-1.539, 5.442, -0.77], [-6.157, 8.708, -0.77], [-7.696, 5.442, -0.77], [0.0, 4.354, -0.77], [-1.539, 1.088, -0.77], [-4.618, 6.531, 0.77], [-6.157, 3.265, 0.77], [-4.618, 2.177, 0.77], [-3.079, 3.265, 0.77], [-7.696, 6.531, 0.77], [-6.157, 7.619, 0.77], [-1.539, 2.177, 0.77], [0.0, 3.265, 0.77], [-6.157, 4.354, 2.309], [-4.618, 5.442, 2.309], [-3.079, 4.354, 2.309], [-1.539, 5.442, 2.309], [-9.236, 4.354, 2.309], [-7.696, 5.442, 2.309], [0.0, 4.354, 2.309], [-1.539, 1.088, 2.309], [-4.618, 6.531, 3.848], [-6.157, 3.265, 3.848], [-4.618, 2.177, 3.848], [-3.079, 3.265, 3.848], [-7.696, 6.531, 3.848], [-6.157, 7.619, 3.848], [-1.539, 2.177, 3.848], [0.0, 3.265, 3.848], [-6.164, 4.35, 5.386], [-4.628, 5.438, 5.384], [-3.082, 4.352, 5.36], [-1.539, 5.428, 5.373], [-9.238, 4.354, 5.404], [-7.696, 5.445, 5.423], [0.013, 4.352, 5.39], [-1.53, 1.095, 5.404], [-3.085, 3.245, 6.872], [-4.621, 2.162, 6.892], [-4.65, 6.518, 6.922], [-6.169, 3.239, 6.908], [-1.513, 2.195, 6.942], [0.028, 3.284, 6.947], [1.545, 2.172, 6.982], [-6.167, 7.64, 6.98], [-3.12, 4.342, 8.358], [-1.555, 5.383, 8.406], [-4.659, 5.421, 8.479], [-6.216, 4.24, 8.496], [0.066, 4.395, 8.497], [-1.505, 1.178, 8.55], [-0.019, 0.016, 8.545], [-7.694, 5.409, 8.604], [-4.47, 6.755, 9.867], [-3.197, 3.267, 9.852], [-6.154, 7.58, 9.943], [-1.514, 6.363, 9.962], [0.139, 3.387, 10.021], [-1.465, 2.426, 10.055], [1.581, 2.237, 10.09], [-4.004, 4.406, 11.06], [-1.503, 1.73, 11.618], [-5.624, 4.148, 11.67], [-7.704, 6.284, 11.928], [1.367, 4.071, 12.029], [-2.978, 6.453, 12.12], [-3.066, 4.205, 12.536], [-7.546, 4.307, 12.738], [-3.104, 2.03, 12.942], [-4.801, 6.583, 13.093], [-0.202, 4.312, 13.108], [-0.252, 2.166, 13.388], [-4.896, 4.512, 13.645], [-0.319, 0.104, 13.644], [-5.0, 2.38, 13.957], [-6.6, 6.744, 14.019], [-1.892, 4.632, 14.232], [-6.796, 4.596, 14.592], [-2.089, 2.446, 14.61], [-3.743, 4.728, 15.41], [0.801, 2.519, 15.25], [-8.68, 4.733, 15.666], [-4.004, 2.574, 15.801], [-5.65, 6.973, 16.023], [-0.939, 4.809, 16.135], [-5.65, 4.827, 16.389], [-1.0, 2.626, 16.431], [-5.768, 2.794, 16.824], [-1.164, 0.598, 16.77], [-2.794, 5.11, 17.254], [1.746, 2.919, 17.118], [-2.824, 2.97, 17.583], [-7.532, 5.111, 17.428], [0.185, 5.212, 17.917], [-4.465, 7.355, 17.829], [-4.676, 5.234, 18.265], [-0.054, 3.069, 18.28]]}, "structure_relaxed_in_r2scan": {"lattice_angstrom": [[3.079, 4.354, 0.0], [-9.236, 4.354, 0.0], [-2.56, 1.996, 34.936]], "species": ["N", "N", "Nb", "Nb", "N", "N", "Nb", "Nb", "N", "N", "Nb", "Nb", "N", "Nb", "Nb", "N", "N", "N", "C", "Si", "Si", "C", "C", "Si", "Si", "Si", "C", "Si", "Si", "C", "C", "Si", "C", "C", "Si", "C", "Si", "Si", "C", "Si", "C", "C", "Si", "C", "C", "Si", "Si", "C", "Si", "Si", "C", "Si", "C", "Si", "C", "Si", "C", "Si", "C", "Si", "C", "Si", "C", "Si", "C", "Si", "C", "Si", "C", "Si", "C", "Si", "C", "Si", "C", "Si", "C", "Si", "C", "Si", "C", "Si", "C", "Si", "C", "Si", "C", "Si", "C", "Si", "C", "Si", "C", "Si", "C", "Si", "C", "Si", "C", "Si", "C", "Si", "C", "Si", "C", "Si", "C", "Si", "C", "Si", "C", "Si", "C", "C", "Si", "Si", "C", "Si", "C", "Si", "C", "Si", "C", "C", "Si", "Si", "C", "Si", "C", "Si", "C", "N", "Si", "C", "Si", "Si", "Si", "N", "N", "N", "Nb", "Nb", "N", "Nb", "Nb", "N", "N", "Nb", "Nb", "N", "N", "Nb", "Nb", "N", "N", "N", "N", "Nb", "Nb", "N", "N", "Nb", "Nb", "N", "N", "Nb", "Nb", "N", "N", "Nb", "Nb", "N", "N"], "cartesian_positions_angstrom": [[-3.79, 5.428, -15.988], [0.952, 3.306, -15.884], [-4.022, 3.297, -15.573], [0.766, 1.102, -15.433], [-0.921, 5.519, -15.214], [-5.458, 7.695, -15.091], [-0.923, 3.394, -14.839], [-5.624, 5.534, -14.738], [-5.711, 3.444, -14.478], [-1.018, 1.362, -14.389], [-2.854, 5.643, -14.202], [1.852, 3.69, -14.102], [-2.78, 3.666, -13.832], [-2.848, 1.6, -13.568], [-7.349, 3.778, -13.42], [-7.469, 5.881, -13.353], [-4.486, 5.896, -13.028], [0.108, 3.919, -12.9], [-6.149, 7.657, -11.63], [1.572, 2.184, -11.646], [-1.667, 6.458, -11.613], [-0.056, 3.239, -11.626], [-6.199, 3.247, -11.485], [-4.649, 6.503, -11.418], [-1.853, 2.456, -11.295], [-0.016, 0.04, -10.108], [-7.69, 5.452, -10.088], [-6.171, 4.327, -10.013], [0.004, 4.368, -10.033], [-1.516, 5.472, -10.012], [-4.597, 5.344, -9.991], [-2.996, 4.278, -9.965], [-1.568, 1.122, -9.983], [-6.156, 7.627, -8.527], [1.544, 2.181, -8.522], [-0.003, 3.262, -8.492], [-4.615, 6.513, -8.468], [-4.617, 2.194, -8.454], [-6.168, 3.255, -8.455], [-1.536, 2.163, -8.429], [-3.065, 3.256, -8.395], [-7.693, 5.446, -6.958], [-9.227, 4.345, -6.958], [-1.538, 5.442, -6.924], [-4.623, 5.441, -6.92], [0.004, 4.353, -6.939], [-6.16, 4.35, -6.929], [-1.53, 1.075, -6.907], [-3.08, 4.36, -6.899], [-4.621, 6.532, -5.388], [-6.16, 3.266, -5.383], [-1.538, 6.535, -5.386], [-3.075, 3.264, -5.371], [-7.693, 6.531, -5.405], [-6.153, 7.623, -5.398], [-1.536, 2.175, -5.382], [0.002, 3.265, -5.394], [-6.157, 4.354, -3.848], [-4.618, 5.442, -3.848], [-3.079, 4.354, -3.848], [-1.539, 5.442, -3.848], [-9.236, 4.354, -3.848], [-7.696, 5.442, -3.848], [0.0, 4.354, -3.848], [-1.539, 1.088, -3.848], [-4.618, 6.531, -2.309], [-6.157, 3.265, -2.309], [-4.618, 2.177, -2.309], [-3.079, 3.265, -2.309], [-7.696, 6.531, -2.309], [-6.157, 7.619, -2.309], [-1.539, 2.177, -2.309], [0.0, 3.265, -2.309], [-6.157, 4.354, -0.77], [-4.618, 5.442, -0.77], [-3.079, 4.354, -0.77], [-1.539, 5.442, -0.77], [-6.157, 8.708, -0.77], [-7.696, 5.442, -0.77], [0.0, 4.354, -0.77], [-1.539, 1.088, -0.77], [-4.618, 6.531, 0.77], [-6.157, 3.265, 0.77], [-4.618, 2.177, 0.77], [-3.079, 3.265, 0.77], [-7.696, 6.531, 0.77], [-6.157, 7.619, 0.77], [-1.539, 2.177, 0.77], [0.0, 3.265, 0.77], [-6.157, 4.354, 2.309], [-4.618, 5.442, 2.309], [-3.079, 4.354, 2.309], [-1.539, 5.442, 2.309], [-9.236, 4.354, 2.309], [-7.696, 5.442, 2.309], [0.0, 4.354, 2.309], [-1.539, 1.088, 2.309], [-4.618, 6.531, 3.848], [-6.157, 3.265, 3.848], [-4.618, 2.177, 3.848], [-3.079, 3.265, 3.848], [-7.696, 6.531, 3.848], [-6.157, 7.619, 3.848], [-1.539, 2.177, 3.848], [0.0, 3.265, 3.848], [-6.16, 4.348, 5.389], [-4.624, 5.44, 5.386], [-3.079, 4.352, 5.362], [-1.54, 5.434, 5.377], [-9.24, 4.355, 5.404], [-7.694, 5.441, 5.418], [0.01, 4.355, 5.387], [-1.533, 1.096, 5.398], [-3.082, 3.25, 6.868], [-4.615, 2.164, 6.906], [-4.65, 6.519, 6.926], [-6.167, 3.237, 6.914], [-1.512, 2.198, 6.938], [0.028, 3.287, 6.932], [1.539, 2.176, 6.974], [-6.167, 7.635, 6.972], [-3.113, 4.345, 8.359], [-1.546, 5.382, 8.411], [-4.653, 5.428, 8.477], [-6.22, 4.269, 8.492], [0.064, 4.388, 8.484], [-1.508, 1.17, 8.534], [-0.024, 0.011, 8.542], [-7.702, 5.414, 8.581], [-4.46, 6.726, 9.917], [-3.194, 3.256, 9.837], [-6.162, 7.584, 9.947], [-1.458, 6.288, 10.02], [0.126, 3.374, 10.006], [-1.469, 2.404, 10.032], [1.573, 2.222, 10.076], [-3.995, 4.345, 11.073], [-1.505, 1.705, 11.599], [-5.612, 4.103, 11.664], [-7.719, 6.222, 11.886], [1.396, 4.034, 12.008], [-2.941, 6.378, 12.129], [-3.063, 4.153, 12.549], [-7.548, 4.208, 12.736], [-3.083, 1.952, 12.942], [-4.786, 6.537, 13.201], [-0.209, 4.28, 13.112], [-0.256, 2.174, 13.377], [-4.886, 4.568, 13.623], [-0.334, 0.124, 13.681], [-4.95, 2.343, 13.963], [-6.639, 6.78, 14.077], [-1.902, 4.553, 14.246], [-6.783, 4.579, 14.567], [-2.089, 2.375, 14.648], [-3.725, 4.642, 15.415], [0.834, 2.47, 15.282], [-8.662, 4.665, 15.651], [-4.016, 2.484, 15.786], [-5.621, 6.931, 16.059], [-0.913, 4.746, 16.148], [-5.652, 4.778, 16.366], [-1.004, 2.582, 16.395], [-5.743, 2.738, 16.826], [-1.134, 0.559, 16.79], [-2.752, 5.042, 17.306], [1.825, 2.913, 17.202], [-2.814, 2.922, 17.568], [-7.517, 5.076, 17.436], [0.246, 5.188, 17.954], [-4.387, 7.322, 17.85], [-4.675, 5.177, 18.253], [-0.031, 3.028, 18.282]]}}], "notes_on_the_results": {"notes": ["in 1 of its 2 cells the two crystals have mixed, so the interface isn't abrupt: the barrier there is that of the mixed layer found, and not of the contact's own crystal and face, and the interface energy includes the heat of that reaction, as far as this thin cell and short search let it go", "the search could add or remove atoms at the chemical potentials given, as if from a reservoir, and the interface energy includes what that gained; had the two crystals been their only source, with pure elements left over, the same cells would give 2.95 J/m², or less if those elements reacted in turn"]}, "run_times": ["structure search with the learned potential PET-MAD, 2 runs (167 to 173 atoms): 1,478 to 1,488 s each on 16 vCPUs (AMD EPYC).", "r²SCAN relaxation in our DFT code, 2 runs (167 to 173 atoms): 336 to 342 s each on 16 vCPUs (AMD EPYC, Intel Xeon).", "r²SCAN single point in our DFT code (167 atoms): 672 s on 16 vCPUs (Intel Xeon).", "r²SCAN single point in our DFT code (173 atoms): 162 s on 16 vCPUs (Intel Xeon)."]}